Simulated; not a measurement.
{"series": "interstitial H in a stack of monoclinic HfO₂(001) on amorphous SiO₂, by its depth at interface 2, monoclinic HfO₂(001) over amorphous SiO₂", "what_changes": "its depth, and with it the local bonds and strain, and the potential of any built-in field, which in a glass is an accident of this small cell", "about": "These values are gathered from the members' own records, and the series may have further members that aren't given here. A pair of members is compared in the methods that have both. The methods disagree on it if two put it in opposite orders, each by more than any stated margin, and it's otherwise too close to tell if one is within that margin. Signs are counted likewise. A percentage is null where the mean size is within the margin. Agreement between methods doesn't show that they're right.", "quantities": [{"quantity": "the formation energy of charge −1, in eV, with atoms exchanged with their elements and the Fermi level at the valence edge of monoclinic HfO₂", "methods_and_checks": ["Plane-wave PAW DFT, with waves that fade out about a cutoff of 510 eV and end at 561, the one k-point (¼, ¼, ¼) and 0.01 eV of Gaussian smearing. The meta-GGA r²SCAN and the screened hybrid HSE06 each relaxed all the atoms, at a fixed lattice. Each cell is a periodic stack of 200 to 350 atoms or so, and a charge's images are corrected for in a model of layered dielectrics. Each charge has the lowest form that a search found near that site with the charge kept at the defect. Where a level lies outside the stack's gap, one of its charges is only metastable, and may lie several eV over a form that gives its carrier to the bands. A layer's band edges are calculated apart, in the same functional on a k-mesh, and lined up by the potential at its inner atoms. They are the bulk material's, and lack a thin layer's confinement, though a monolayer's are those of the lone sheet. A crystal's have r²SCAN's shift from spin–orbit coupling, which nothing else has, and a glass's lie in the tails of its bands. Against 10 measured levels of dangling bonds at Si and SiC under SiO₂, HSE06 was 0.58 eV off on average (28% of the gap). That failed our check, as it did no better between like cases than predicting no change. On Si its +1/0 levels were on average 0.31 eV too low (28%), and its 0/−1 levels 0.13 eV too high (12%). On SiC those of a C adatom over a second-layer C, which may not be the measured centre, were 2.01 eV too high (62%). Against 46 measured levels of main-group defects in bulk crystals, placed in the middle of such stacks' channels, HSE06 gave a value for 43, and was 0.13 eV off on average (7% of the gap). That missed our marks, but beat predicting no change between like cases. Against 24 measured levels of transition metals placed likewise, HSE06 was 0.18 eV off on average (13% of the gap). That passed our check. Against 9 measured levels in insulators, which are less surely assigned, HSE06 gave a value for 7, and was 0.54 eV off on average (8% of the insulator's calculated gap), mostly too low. That missed our marks, but beat predicting no change between like cases. Against 36 measured valence offsets at insulators, HSE06 was 0.73 eV off on average (36% of their size), mostly too low. That missed our marks, but beat predicting no change between like cases. HSE06's isotropic hyperfine couplings were a median of 22% from 9 measured ones. That missed our marks, but beat predicting no change between like cases."], "members": [{"member": "4.7 Å into the amorphous SiO₂ from interface 1, monoclinic HfO₂(001) under amorphous SiO₂ (started beside O247)"}, {"member": "4.1 Å into the amorphous SiO₂ from interface 2, monoclinic HfO₂(001) over amorphous SiO₂ (started beside O229)", "HSE06": 5.0, "r²SCAN": 4.17}, {"member": "3.1 Å into the amorphous SiO₂ from interface 2, monoclinic HfO₂(001) over amorphous SiO₂ (started beside O139)", "HSE06": 5.06, "HISS": 5.74, "r²SCAN": 4.22}, {"member": "0.5 Å into the amorphous SiO₂ from interface 2, monoclinic HfO₂(001) over amorphous SiO₂ (started beside O212)", "note": "In HSE06 these atoms have left their sites in the clean stack, by up to 2.5 Å: in charge 0, Si187. The energies and levels of such a charge include that rearrangement. In HSE06's charge 0 the defect's rebonding has left Si187 short of a bond, about 4 Å away and 1.5 Å into the amorphous SiO₂ from interface 2, monoclinic HfO₂(001) over amorphous SiO₂. In charge 0 an unpaired electron is centred there. A carrier on such an atom counts as staying at the defect, but the place given and the model of the images don't follow it there. In HSE06's charge 0 the H is no atom or hydride, but still a proton on an anion, and each electron beyond charge +1 lies on the stack's own atoms beside it.", "HSE06": 5.42, "HISS": 6.12, "r²SCAN": 4.48}, {"member": "0.4 Å into the monoclinic HfO₂ from interface 2, monoclinic HfO₂(001) over amorphous SiO₂ (started beside O131)", "note": "In HSE06's charge 0 the H is no atom or hydride, but still a proton on an anion, and each electron beyond charge +1 lies on the stack's own atoms beside it.", "HISS": 5.13, "r²SCAN": 3.73}, {"member": "4.2 Å into the monoclinic HfO₂ from interface 2, monoclinic HfO₂(001) over amorphous SiO₂ (started beside O120)", "HSE06": 4.96, "HISS": 5.58}, {"member": "4.5 Å into the monoclinic HfO₂ from interface 2, monoclinic HfO₂(001) over amorphous SiO₂ (started beside O51)", "note": "In HSE06's charge 0 the H is no atom or hydride, but still a proton on an anion, and each electron beyond charge +1 lies on the stack's own atoms beside it.", "HSE06": 5.23, "HISS": 5.93, "r²SCAN": 4.41}]}, {"quantity": "the level 0/−1, in eV over the valence edge of monoclinic HfO₂", "methods_and_checks": ["Plane-wave PAW DFT, with waves that fade out about a cutoff of 510 eV and end at 561, the one k-point (¼, ¼, ¼) and 0.01 eV of Gaussian smearing. The meta-GGA r²SCAN and the screened hybrid HSE06 each relaxed all the atoms, at a fixed lattice. Each cell is a periodic stack of 200 to 350 atoms or so, and a charge's images are corrected for in a model of layered dielectrics. Each charge has the lowest form that a search found near that site with the charge kept at the defect. Where a level lies outside the stack's gap, one of its charges is only metastable, and may lie several eV over a form that gives its carrier to the bands. A layer's band edges are calculated apart, in the same functional on a k-mesh, and lined up by the potential at its inner atoms. They are the bulk material's, and lack a thin layer's confinement, though a monolayer's are those of the lone sheet. A crystal's have r²SCAN's shift from spin–orbit coupling, which nothing else has, and a glass's lie in the tails of its bands. Against 10 measured levels of dangling bonds at Si and SiC under SiO₂, HSE06 was 0.58 eV off on average (28% of the gap). That failed our check, as it did no better between like cases than predicting no change. On Si its +1/0 levels were on average 0.31 eV too low (28%), and its 0/−1 levels 0.13 eV too high (12%). On SiC those of a C adatom over a second-layer C, which may not be the measured centre, were 2.01 eV too high (62%). Against 46 measured levels of main-group defects in bulk crystals, placed in the middle of such stacks' channels, HSE06 gave a value for 43, and was 0.13 eV off on average (7% of the gap). That missed our marks, but beat predicting no change between like cases. Against 24 measured levels of transition metals placed likewise, HSE06 was 0.18 eV off on average (13% of the gap). That passed our check. Against 9 measured levels in insulators, which are less surely assigned, HSE06 gave a value for 7, and was 0.54 eV off on average (8% of the insulator's calculated gap), mostly too low. That missed our marks, but beat predicting no change between like cases. Against 36 measured valence offsets at insulators, HSE06 was 0.73 eV off on average (36% of their size), mostly too low. That missed our marks, but beat predicting no change between like cases. HSE06's isotropic hyperfine couplings were a median of 22% from 9 measured ones. That missed our marks, but beat predicting no change between like cases."], "members": [{"member": "in charge 0, 3.2 Å into the amorphous SiO₂ from interface 2, monoclinic HfO₂(001) over amorphous SiO₂; in charge −1, 4.7 Å into the amorphous SiO₂ from interface 1, monoclinic HfO₂(001) under amorphous SiO₂ (started beside O247)", "note": "In HSE06 these two charges are never the lowest together."}, {"member": "in charge 0, 4.4 Å into the amorphous SiO₂ from interface 2, monoclinic HfO₂(001) over amorphous SiO₂; in charge −1, 4.1 Å into the amorphous SiO₂ from interface 2, monoclinic HfO₂(001) over amorphous SiO₂ (started beside O229)", "note": "In HSE06 these two charges are never the lowest together.", "HSE06": 2.63, "HISS": 3.33, "TASK": 1.72, "r²SCAN": 1.84}, {"member": "in charge 0, 3.4 Å into the amorphous SiO₂ from interface 2, monoclinic HfO₂(001) over amorphous SiO₂; in charge −1, 3.1 Å into the amorphous SiO₂ from interface 2, monoclinic HfO₂(001) over amorphous SiO₂ (started beside O139)", "note": "In HSE06 these two charges are never the lowest together.", "HSE06": 2.6, "HISS": 3.31, "TASK": 2.09, "r²SCAN": 1.84}, {"member": "in charge 0, 0.2 Å into the amorphous SiO₂ from interface 2, monoclinic HfO₂(001) over amorphous SiO₂; in charge −1, 0.5 Å into the amorphous SiO₂ from interface 2, monoclinic HfO₂(001) over amorphous SiO₂ (started beside O212)", "note": "In HSE06 these two charges are never the lowest together. In HSE06 these atoms have left their sites in the clean stack, by up to 2.5 Å: in charge 0, Si187. The energies and levels of such a charge include that rearrangement. In HSE06's charge 0 the defect's rebonding has left Si187 short of a bond, about 4 Å away and 1.5 Å into the amorphous SiO₂ from interface 2, monoclinic HfO₂(001) over amorphous SiO₂. In charge 0 an unpaired electron is centred there. A carrier on such an atom counts as staying at the defect, but the place given and the model of the images don't follow it there. In HSE06's charge 0 the H is no atom or hydride, but still a proton on an anion, and each electron beyond charge +1 lies on the stack's own atoms beside it.", "HSE06": 3.68, "TASK": 3.23, "r²SCAN": 2.77}, {"member": "in charge 0, 0.5 Å into the amorphous SiO₂ from interface 2, monoclinic HfO₂(001) over amorphous SiO₂; in charge −1, 0.4 Å into the monoclinic HfO₂ from interface 2, monoclinic HfO₂(001) over amorphous SiO₂ (started beside O131)", "note": "In HSE06 these two charges are never the lowest together. In HSE06's charge 0 the H is no atom or hydride, but still a proton on an anion, and each electron beyond charge +1 lies on the stack's own atoms beside it.", "HSE06": 3.34, "HISS": 3.95, "TASK": 2.71, "r²SCAN": 2.5}, {"member": "in charge 0, 2.3 Å into the monoclinic HfO₂ from interface 2, monoclinic HfO₂(001) over amorphous SiO₂; in charge −1, 4.2 Å into the monoclinic HfO₂ from interface 2, monoclinic HfO₂(001) over amorphous SiO₂ (started beside O120)", "note": "In HSE06 these two charges are never the lowest together."}, {"member": "in charge 0, 5.6 Å into the monoclinic HfO₂ from interface 2, monoclinic HfO₂(001) over amorphous SiO₂; in charge −1, 4.5 Å into the monoclinic HfO₂ from interface 2, monoclinic HfO₂(001) over amorphous SiO₂ (started beside O51)", "note": "In HSE06 these two charges are never the lowest together. In HSE06's charge 0 the H is no atom or hydride, but still a proton on an anion, and each electron beyond charge +1 lies on the stack's own atoms beside it.", "HSE06": 2.54, "HISS": 3.07, "TASK": 1.89, "r²SCAN": 1.78}]}, {"quantity": "the level +1/−1, in eV over the valence edge of monoclinic HfO₂", "methods_and_checks": ["Plane-wave PAW DFT, with waves that fade out about a cutoff of 510 eV and end at 561, the one k-point (¼, ¼, ¼) and 0.01 eV of Gaussian smearing. The meta-GGA r²SCAN and the screened hybrid HSE06 each relaxed all the atoms, at a fixed lattice. Each cell is a periodic stack of 200 to 350 atoms or so, and a charge's images are corrected for in a model of layered dielectrics. Each charge has the lowest form that a search found near that site with the charge kept at the defect. Where a level lies outside the stack's gap, one of its charges is only metastable, and may lie several eV over a form that gives its carrier to the bands. A layer's band edges are calculated apart, in the same functional on a k-mesh, and lined up by the potential at its inner atoms. They are the bulk material's, and lack a thin layer's confinement, though a monolayer's are those of the lone sheet. A crystal's have r²SCAN's shift from spin–orbit coupling, which nothing else has, and a glass's lie in the tails of its bands. Against 10 measured levels of dangling bonds at Si and SiC under SiO₂, HSE06 was 0.58 eV off on average (28% of the gap). That failed our check, as it did no better between like cases than predicting no change. On Si its +1/0 levels were on average 0.31 eV too low (28%), and its 0/−1 levels 0.13 eV too high (12%). On SiC those of a C adatom over a second-layer C, which may not be the measured centre, were 2.01 eV too high (62%). Against 46 measured levels of main-group defects in bulk crystals, placed in the middle of such stacks' channels, HSE06 gave a value for 43, and was 0.13 eV off on average (7% of the gap). That missed our marks, but beat predicting no change between like cases. Against 24 measured levels of transition metals placed likewise, HSE06 was 0.18 eV off on average (13% of the gap). That passed our check. Against 9 measured levels in insulators, which are less surely assigned, HSE06 gave a value for 7, and was 0.54 eV off on average (8% of the insulator's calculated gap), mostly too low. That missed our marks, but beat predicting no change between like cases. Against 36 measured valence offsets at insulators, HSE06 was 0.73 eV off on average (36% of their size), mostly too low. That missed our marks, but beat predicting no change between like cases. HSE06's isotropic hyperfine couplings were a median of 22% from 9 measured ones. That missed our marks, but beat predicting no change between like cases."], "members": [{"member": "in charge +1, 1.3 Å into the amorphous SiO₂ from interface 2, monoclinic HfO₂(001) over amorphous SiO₂; in charge −1, 4.7 Å into the amorphous SiO₂ from interface 1, monoclinic HfO₂(001) under amorphous SiO₂ (started beside O247)", "HSE06": 4.68, "TASK": 4.08, "r²SCAN": 3.83}, {"member": "in charge +1, 3.3 Å into the amorphous SiO₂ from interface 2, monoclinic HfO₂(001) over amorphous SiO₂; in charge −1, 4.1 Å into the amorphous SiO₂ from interface 2, monoclinic HfO₂(001) over amorphous SiO₂ (started beside O229)", "HSE06": 3.66, "HISS": 4.29, "TASK": 2.98, "r²SCAN": 2.82}, {"member": "in charge +1, 1.7 Å into the amorphous SiO₂ from interface 2, monoclinic HfO₂(001) over amorphous SiO₂; in charge −1, 3.1 Å into the amorphous SiO₂ from interface 2, monoclinic HfO₂(001) over amorphous SiO₂ (started beside O139)", "HSE06": 4.08, "HISS": 4.73, "TASK": 3.6, "r²SCAN": 3.25}, {"member": "in charge +1, 0.6 Å into the amorphous SiO₂ from interface 2, monoclinic HfO₂(001) over amorphous SiO₂; in charge −1, 0.5 Å into the amorphous SiO₂ from interface 2, monoclinic HfO₂(001) over amorphous SiO₂ (started beside O212)", "note": "In HSE06 these atoms have left their sites in the clean stack, by up to 2.5 Å: in charge 0, Si187. The energies and levels of such a charge include that rearrangement. In HSE06's charge 0 the defect's rebonding has left Si187 short of a bond, about 4 Å away and 1.5 Å into the amorphous SiO₂ from interface 2, monoclinic HfO₂(001) over amorphous SiO₂. In charge 0 an unpaired electron is centred there. A carrier on such an atom counts as staying at the defect, but the place given and the model of the images don't follow it there. In HSE06's charge 0 the H is no atom or hydride, but still a proton on an anion, and each electron beyond charge +1 lies on the stack's own atoms beside it.", "HSE06": 4.19, "HISS": 4.84, "TASK": 3.52, "r²SCAN": 3.3}, {"member": "in charge +1, 0.5 Å into the amorphous SiO₂ from interface 2, monoclinic HfO₂(001) over amorphous SiO₂; in charge −1, 0.4 Å into the monoclinic HfO₂ from interface 2, monoclinic HfO₂(001) over amorphous SiO₂ (started beside O131)", "note": "In HSE06's charge 0 the H is no atom or hydride, but still a proton on an anion, and each electron beyond charge +1 lies on the stack's own atoms beside it.", "HSE06": 4.17, "TASK": 3.75, "r²SCAN": 3.35}, {"member": "in charge +1, 0.2 Å into the monoclinic HfO₂ from interface 2, monoclinic HfO₂(001) over amorphous SiO₂; in charge −1, 4.2 Å into the monoclinic HfO₂ from interface 2, monoclinic HfO₂(001) over amorphous SiO₂ (started beside O120)", "HSE06": 4.34, "HISS": 5.0, "TASK": 3.79, "r²SCAN": 3.49}, {"member": "in charge +1, 5.6 Å into the monoclinic HfO₂ from interface 2, monoclinic HfO₂(001) over amorphous SiO₂; in charge −1, 4.5 Å into the monoclinic HfO₂ from interface 2, monoclinic HfO₂(001) over amorphous SiO₂ (started beside O51)", "note": "In HSE06's charge 0 the H is no atom or hydride, but still a proton on an anion, and each electron beyond charge +1 lies on the stack's own atoms beside it.", "HSE06": 3.95, "HISS": 4.61, "TASK": 3.53, "r²SCAN": 3.14}]}, {"quantity": "the formation energy of charge 0, in eV, with atoms exchanged with their elements", "methods_and_checks": ["Plane-wave PAW DFT, with waves that fade out about a cutoff of 510 eV and end at 561, the one k-point (¼, ¼, ¼) and 0.01 eV of Gaussian smearing. The meta-GGA r²SCAN and the screened hybrid HSE06 each relaxed all the atoms, at a fixed lattice. Each cell is a periodic stack of 200 to 350 atoms or so, and a charge's images are corrected for in a model of layered dielectrics. Each charge has the lowest form that a search found near that site with the charge kept at the defect. Where a level lies outside the stack's gap, one of its charges is only metastable, and may lie several eV over a form that gives its carrier to the bands. A layer's band edges are calculated apart, in the same functional on a k-mesh, and lined up by the potential at its inner atoms. They are the bulk material's, and lack a thin layer's confinement, though a monolayer's are those of the lone sheet. A crystal's have r²SCAN's shift from spin–orbit coupling, which nothing else has, and a glass's lie in the tails of its bands. Against 10 measured levels of dangling bonds at Si and SiC under SiO₂, HSE06 was 0.58 eV off on average (28% of the gap). That failed our check, as it did no better between like cases than predicting no change. On Si its +1/0 levels were on average 0.31 eV too low (28%), and its 0/−1 levels 0.13 eV too high (12%). On SiC those of a C adatom over a second-layer C, which may not be the measured centre, were 2.01 eV too high (62%). Against 46 measured levels of main-group defects in bulk crystals, placed in the middle of such stacks' channels, HSE06 gave a value for 43, and was 0.13 eV off on average (7% of the gap). That missed our marks, but beat predicting no change between like cases. Against 24 measured levels of transition metals placed likewise, HSE06 was 0.18 eV off on average (13% of the gap). That passed our check. Against 9 measured levels in insulators, which are less surely assigned, HSE06 gave a value for 7, and was 0.54 eV off on average (8% of the insulator's calculated gap), mostly too low. That missed our marks, but beat predicting no change between like cases. Against 36 measured valence offsets at insulators, HSE06 was 0.73 eV off on average (36% of their size), mostly too low. That missed our marks, but beat predicting no change between like cases. HSE06's isotropic hyperfine couplings were a median of 22% from 9 measured ones. That missed our marks, but beat predicting no change between like cases."], "members": [{"member": "4.4 Å into the amorphous SiO₂ from interface 2, monoclinic HfO₂(001) over amorphous SiO₂ (started beside O229)", "HSE06": 2.38, "HISS": 2.35, "r²SCAN": 2.32}, {"member": "3.4 Å into the amorphous SiO₂ from interface 2, monoclinic HfO₂(001) over amorphous SiO₂ (started beside O139)", "HSE06": 2.46, "HISS": 2.44, "r²SCAN": 2.38}, {"member": "3.2 Å into the amorphous SiO₂ from interface 2, monoclinic HfO₂(001) over amorphous SiO₂ (started beside O247)", "HSE06": 2.29, "HISS": 2.28, "r²SCAN": 2.26}, {"member": "0.5 Å into the amorphous SiO₂ from interface 2, monoclinic HfO₂(001) over amorphous SiO₂ (started beside O131)", "note": "In HSE06's charge 0 the H is no atom or hydride, but still a proton on an anion, and each electron beyond charge +1 lies on the stack's own atoms beside it.", "HSE06": 1.21, "HISS": 1.17, "r²SCAN": 1.23}, {"member": "0.2 Å into the amorphous SiO₂ from interface 2, monoclinic HfO₂(001) over amorphous SiO₂ (started beside O212)", "note": "In HSE06 these atoms have left their sites in the clean stack, by up to 2.5 Å: in charge 0, Si187. The energies and levels of such a charge include that rearrangement. In HSE06's charge 0 the defect's rebonding has left Si187 short of a bond, about 4 Å away and 1.5 Å into the amorphous SiO₂ from interface 2, monoclinic HfO₂(001) over amorphous SiO₂. In charge 0 an unpaired electron is centred there. A carrier on such an atom counts as staying at the defect, but the place given and the model of the images don't follow it there. In HSE06's charge 0 the H is no atom or hydride, but still a proton on an anion, and each electron beyond charge +1 lies on the stack's own atoms beside it."}, {"member": "2.3 Å into the monoclinic HfO₂ from interface 2, monoclinic HfO₂(001) over amorphous SiO₂ (started beside O120)"}, {"member": "5.6 Å into the monoclinic HfO₂ from interface 2, monoclinic HfO₂(001) over amorphous SiO₂ (started beside O51)", "note": "In HSE06's charge 0 the H is no atom or hydride, but still a proton on an anion, and each electron beyond charge +1 lies on the stack's own atoms beside it.", "HSE06": 2.69, "HISS": 2.87, "r²SCAN": 2.63}]}, {"quantity": "the level +1/0, in eV over the valence edge of monoclinic HfO₂", "methods_and_checks": ["Plane-wave PAW DFT, with waves that fade out about a cutoff of 510 eV and end at 561, the one k-point (¼, ¼, ¼) and 0.01 eV of Gaussian smearing. The meta-GGA r²SCAN and the screened hybrid HSE06 each relaxed all the atoms, at a fixed lattice. Each cell is a periodic stack of 200 to 350 atoms or so, and a charge's images are corrected for in a model of layered dielectrics. Each charge has the lowest form that a search found near that site with the charge kept at the defect. Where a level lies outside the stack's gap, one of its charges is only metastable, and may lie several eV over a form that gives its carrier to the bands. A layer's band edges are calculated apart, in the same functional on a k-mesh, and lined up by the potential at its inner atoms. They are the bulk material's, and lack a thin layer's confinement, though a monolayer's are those of the lone sheet. A crystal's have r²SCAN's shift from spin–orbit coupling, which nothing else has, and a glass's lie in the tails of its bands. Against 10 measured levels of dangling bonds at Si and SiC under SiO₂, HSE06 was 0.58 eV off on average (28% of the gap). That failed our check, as it did no better between like cases than predicting no change. On Si its +1/0 levels were on average 0.31 eV too low (28%), and its 0/−1 levels 0.13 eV too high (12%). On SiC those of a C adatom over a second-layer C, which may not be the measured centre, were 2.01 eV too high (62%). Against 46 measured levels of main-group defects in bulk crystals, placed in the middle of such stacks' channels, HSE06 gave a value for 43, and was 0.13 eV off on average (7% of the gap). That missed our marks, but beat predicting no change between like cases. Against 24 measured levels of transition metals placed likewise, HSE06 was 0.18 eV off on average (13% of the gap). That passed our check. Against 9 measured levels in insulators, which are less surely assigned, HSE06 gave a value for 7, and was 0.54 eV off on average (8% of the insulator's calculated gap), mostly too low. That missed our marks, but beat predicting no change between like cases. Against 36 measured valence offsets at insulators, HSE06 was 0.73 eV off on average (36% of their size), mostly too low. That missed our marks, but beat predicting no change between like cases. HSE06's isotropic hyperfine couplings were a median of 22% from 9 measured ones. That missed our marks, but beat predicting no change between like cases."], "members": [{"member": "in charge +1, 3.3 Å into the amorphous SiO₂ from interface 2, monoclinic HfO₂(001) over amorphous SiO₂; in charge 0, 4.4 Å into the amorphous SiO₂ from interface 2, monoclinic HfO₂(001) over amorphous SiO₂ (started beside O229)", "note": "In HSE06 these two charges are never the lowest together.", "HSE06": 4.68, "HISS": 5.24, "TASK": 4.24, "r²SCAN": 3.81}, {"member": "in charge +1, 1.7 Å into the amorphous SiO₂ from interface 2, monoclinic HfO₂(001) over amorphous SiO₂; in charge 0, 3.4 Å into the amorphous SiO₂ from interface 2, monoclinic HfO₂(001) over amorphous SiO₂ (started beside O139)", "note": "In HSE06 these two charges are never the lowest together.", "HSE06": 5.57, "HISS": 6.16, "TASK": 5.12, "r²SCAN": 4.66}, {"member": "in charge +1, 1.3 Å into the amorphous SiO₂ from interface 2, monoclinic HfO₂(001) over amorphous SiO₂; in charge 0, 3.2 Å into the amorphous SiO₂ from interface 2, monoclinic HfO₂(001) over amorphous SiO₂ (started beside O247)", "note": "In HSE06 these two charges are never the lowest together.", "HSE06": 5.97, "HISS": 6.62, "TASK": 5.35, "r²SCAN": 5.11}, {"member": "in charge +1, 0.5 Å into the amorphous SiO₂ from interface 2, monoclinic HfO₂(001) over amorphous SiO₂; in charge 0, 0.5 Å into the amorphous SiO₂ from interface 2, monoclinic HfO₂(001) over amorphous SiO₂ (started beside O131)", "note": "In HSE06 these two charges are never the lowest together. In HSE06's charge 0 the H is no atom or hydride, but still a proton on an anion, and each electron beyond charge +1 lies on the stack's own atoms beside it.", "HSE06": 5.01, "HISS": 5.69, "TASK": 4.78, "r²SCAN": 4.2}, {"member": "in charge +1, 0.6 Å into the amorphous SiO₂ from interface 2, monoclinic HfO₂(001) over amorphous SiO₂; in charge 0, 0.2 Å into the amorphous SiO₂ from interface 2, monoclinic HfO₂(001) over amorphous SiO₂ (started beside O212)", "note": "In HSE06 these two charges are never the lowest together. In HSE06 these atoms have left their sites in the clean stack, by up to 2.5 Å: in charge 0, Si187. The energies and levels of such a charge include that rearrangement. In HSE06's charge 0 the defect's rebonding has left Si187 short of a bond, about 4 Å away and 1.5 Å into the amorphous SiO₂ from interface 2, monoclinic HfO₂(001) over amorphous SiO₂. In charge 0 an unpaired electron is centred there. A carrier on such an atom counts as staying at the defect, but the place given and the model of the images don't follow it there. In HSE06's charge 0 the H is no atom or hydride, but still a proton on an anion, and each electron beyond charge +1 lies on the stack's own atoms beside it.", "HSE06": 4.71, "HISS": 5.37, "r²SCAN": 3.84}, {"member": "in charge +1, 0.2 Å into the monoclinic HfO₂ from interface 2, monoclinic HfO₂(001) over amorphous SiO₂; in charge 0, 2.3 Å into the monoclinic HfO₂ from interface 2, monoclinic HfO₂(001) over amorphous SiO₂ (started beside O120)", "note": "In HSE06 these two charges are never the lowest together."}, {"member": "in charge +1, 5.6 Å into the monoclinic HfO₂ from interface 2, monoclinic HfO₂(001) over amorphous SiO₂; in charge 0, 5.6 Å into the monoclinic HfO₂ from interface 2, monoclinic HfO₂(001) over amorphous SiO₂ (started beside O51)", "note": "In HSE06 these two charges are never the lowest together. In HSE06's charge 0 the H is no atom or hydride, but still a proton on an anion, and each electron beyond charge +1 lies on the stack's own atoms beside it.", "HSE06": 5.37, "HISS": 6.15, "TASK": 5.17, "r²SCAN": 4.5}]}, {"quantity": "the formation energy of charge +1, in eV, with atoms exchanged with their elements and the Fermi level at the valence edge of monoclinic HfO₂", "methods_and_checks": ["Plane-wave PAW DFT, with waves that fade out about a cutoff of 510 eV and end at 561, the one k-point (¼, ¼, ¼) and 0.01 eV of Gaussian smearing. The meta-GGA r²SCAN and the screened hybrid HSE06 each relaxed all the atoms, at a fixed lattice. Each cell is a periodic stack of 200 to 350 atoms or so, and a charge's images are corrected for in a model of layered dielectrics. Each charge has the lowest form that a search found near that site with the charge kept at the defect. Where a level lies outside the stack's gap, one of its charges is only metastable, and may lie several eV over a form that gives its carrier to the bands. A layer's band edges are calculated apart, in the same functional on a k-mesh, and lined up by the potential at its inner atoms. They are the bulk material's, and lack a thin layer's confinement, though a monolayer's are those of the lone sheet. A crystal's have r²SCAN's shift from spin–orbit coupling, which nothing else has, and a glass's lie in the tails of its bands. Against 10 measured levels of dangling bonds at Si and SiC under SiO₂, HSE06 was 0.58 eV off on average (28% of the gap). That failed our check, as it did no better between like cases than predicting no change. On Si its +1/0 levels were on average 0.31 eV too low (28%), and its 0/−1 levels 0.13 eV too high (12%). On SiC those of a C adatom over a second-layer C, which may not be the measured centre, were 2.01 eV too high (62%). Against 46 measured levels of main-group defects in bulk crystals, placed in the middle of such stacks' channels, HSE06 gave a value for 43, and was 0.13 eV off on average (7% of the gap). That missed our marks, but beat predicting no change between like cases. Against 24 measured levels of transition metals placed likewise, HSE06 was 0.18 eV off on average (13% of the gap). That passed our check. Against 9 measured levels in insulators, which are less surely assigned, HSE06 gave a value for 7, and was 0.54 eV off on average (8% of the insulator's calculated gap), mostly too low. That missed our marks, but beat predicting no change between like cases. Against 36 measured valence offsets at insulators, HSE06 was 0.73 eV off on average (36% of their size), mostly too low. That missed our marks, but beat predicting no change between like cases. HSE06's isotropic hyperfine couplings were a median of 22% from 9 measured ones. That missed our marks, but beat predicting no change between like cases."], "members": [{"member": "3.3 Å into the amorphous SiO₂ from interface 2, monoclinic HfO₂(001) over amorphous SiO₂ (started beside O229)", "HSE06": -2.31, "HISS": -2.9, "r²SCAN": -1.48}, {"member": "1.7 Å into the amorphous SiO₂ from interface 2, monoclinic HfO₂(001) over amorphous SiO₂ (started beside O139)", "HSE06": -3.11, "HISS": -3.73, "r²SCAN": -2.29}, {"member": "1.3 Å into the amorphous SiO₂ from interface 2, monoclinic HfO₂(001) over amorphous SiO₂ (started beside O247)", "HSE06": -3.69, "HISS": -4.34, "r²SCAN": -2.85}, {"member": "0.6 Å into the amorphous SiO₂ from interface 2, monoclinic HfO₂(001) over amorphous SiO₂ (started beside O212)", "note": "In HSE06 these atoms have left their sites in the clean stack, by up to 2.5 Å: in charge 0, Si187. The energies and levels of such a charge include that rearrangement. In HSE06's charge 0 the defect's rebonding has left Si187 short of a bond, about 4 Å away and 1.5 Å into the amorphous SiO₂ from interface 2, monoclinic HfO₂(001) over amorphous SiO₂. In charge 0 an unpaired electron is centred there. A carrier on such an atom counts as staying at the defect, but the place given and the model of the images don't follow it there. In HSE06's charge 0 the H is no atom or hydride, but still a proton on an anion, and each electron beyond charge +1 lies on the stack's own atoms beside it."}, {"member": "0.5 Å into the amorphous SiO₂ from interface 2, monoclinic HfO₂(001) over amorphous SiO₂ (started beside O131)", "note": "In HSE06's charge 0 the H is no atom or hydride, but still a proton on an anion, and each electron beyond charge +1 lies on the stack's own atoms beside it.", "HISS": -4.51, "r²SCAN": -2.97}, {"member": "0.2 Å into the monoclinic HfO₂ from interface 2, monoclinic HfO₂(001) over amorphous SiO₂ (started beside O120)", "HSE06": -3.71, "HISS": -4.42, "r²SCAN": -2.86}, {"member": "5.6 Å into the monoclinic HfO₂ from interface 2, monoclinic HfO₂(001) over amorphous SiO₂ (started beside O51)", "note": "In HSE06's charge 0 the H is no atom or hydride, but still a proton on an anion, and each electron beyond charge +1 lies on the stack's own atoms beside it.", "HSE06": -2.68, "HISS": -3.28, "r²SCAN": -1.87}]}]}